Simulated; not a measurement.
{"formula": "Ba2Pt4CuGe3", "space_group": "P-4m2", "property": "electric field gradients and quadrupole couplings", "method": {"name": "r²SCAN", "program": "dft", "known_error": "These runs use's own PAW data, which differ from the ground state's."}, "notes": ["The gradients are for atoms at rest. Vzz is the tensor's principal value of largest size. A coupling is the size of eQVzz/h, for the isotope's tabulated quadrupole moment Q (Stone, IAEA, INDC(NDS)-0833, 2021). A site's number counts its element's sites in the structure's order.", "Spin–orbit coupling is left out, which can move the gradients at and beside Pt. In our tests it moved some heavy elements' by next to nothing, and Bi's in Bi₂Se₃ by over half."], "caution": "Some of these results are doubtful; see the notes after them.", "structure": {"cell": {"a": 4.476, "c": 10.266}, "sites": [["Ba", "2g", 0, 0.5, 0.2569], ["Pt", "1a", 0, 0, 0], ["Pt", "1b", 0.5, 0.5, 0], ["Pt", "2g", 0, 0.5, 0.6243], ["Cu", "1c", 0.5, 0.5, 0.5], ["Ge", "1d", 0, 0, 0.5], ["Ge", "2g", 0, 0.5, 0.8794]], "relaxed_in": "r²SCAN", "starting_structure": "a calculated one from the Alexandria database"}, "values": {"sites": {"Ba": {"Vzz_1e21_V_per_m2": 1.86, "asymmetry": 0.68, "isotope": "137Ba", "quadrupole_coupling_size_MHz": 10.6, "highest_NQR_line_MHz": 5.69}, "Pt1": {"Vzz_1e21_V_per_m2": 12.4, "asymmetry": 0.0, "Vzz_axis": "along c"}, "Pt2": {"Vzz_1e21_V_per_m2": 11.7, "asymmetry": 0.0, "Vzz_axis": "along c"}, "Pt3": {"Vzz_1e21_V_per_m2": 13.9, "asymmetry": 0.3, "Vzz_axis": "at right angles to c"}, "Cu": {"Vzz_1e21_V_per_m2": 1.36, "asymmetry": 0.0, "isotope": "63Cu", "quadrupole_coupling_size_MHz": 7.26, "highest_NQR_line_MHz": 3.63}, "Ge1": {"Vzz_1e21_V_per_m2": -6.62, "asymmetry": 0.0, "isotope": "73Ge", "quadrupole_coupling_size_MHz": 31.4, "highest_NQR_line_MHz": 5.23}, "Ge2": {"Vzz_1e21_V_per_m2": -1.29, "asymmetry": 0.5, "isotope": "73Ge", "quadrupole_coupling_size_MHz": 6.13, "highest_NQR_line_MHz": 1.0}}}, "ground_state": {"method": "r²SCAN", "program": "dft", "energy_above_hull_meV_per_atom": 67, "magnetic_order": "none"}, "notes_on_the_results": {"notes": ["By Löwdin's projections in the DFT code, Pt1's d orbitals hold 9.01 electrons, and dxy + dx²−y² − (dxz + dyz)/2 − dz² is −0.06, with z along the axis of Vzz; Pt2's d orbitals hold 9.02 electrons, and dxy + dx²−y² − (dxz + dyz)/2 − dz² is −0.05, with z along the axis of Vzz; Pt3's d orbitals hold 9.09 electrons, and dxy + dx²−y² − (dxz + dyz)/2 − dz² is −0.11, with z along the axis of Vzz. These counts move charge from anions to cations, so they compare only between sites with like neighbours, and to about 0.03 electron. A positive imbalance makes Vzz more positive, but uneven p orbitals, which aren't counted, often outweigh it.", "The gradient at Pt1, Pt2 and Pt3 is what is left of large parts that cancel.", "At Ba, Cu, Ge1 and Ge2, a coarser mesh of k-points may change the gradient by up to a quarter, or by 0.04 × 10²¹ V/m² where it is small.", "We haven't compared a gradient at Pt1, Pt2 and Pt3 with measurement, so the known error doesn't cover it."]}, "run_times": {"this_property": ["r²SCAN single point with electric field gradients (10 atoms, 1,960 k-points): 90 s on 4 vCPUs (Intel Xeon).", "r²SCAN single point with electric field gradients on a coarser k-mesh as a check (10 atoms, 968 k-points): 39 s on 4 vCPUs (Intel Xeon).", "r²SCAN single point (10 atoms, 432 k-points): 43 s on 4 vCPUs (AMD EPYC).", "Together these used 11 vCPU-minutes."]}}